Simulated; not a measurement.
{"formula": "Hf5Si3N", "space_group": "P6_3/mcm", "property": "relaxed structure and formation energy", "method": {"name": "r²SCAN", "program": "dft", "known_error": "On alloys and other crystals with few anions or none in our tests, it missed measured formation enthalpies by 0.05 eV per atom and volumes by 1.5% on average. Its competing phases and elements may have used one too. Put on one zero, their energies agreed within 0.13 meV per atom in nine of ten, but about one magnetic run in fifty ended in another state."}, "notes": ["A learned potential took the relaxation's first steps, and DFT finished it. No distortion of lower symmetry was looked for, except any that an order of spins or orbitals brings, so the crystal may be unstable against one.", "The values with spin–orbit coupling rest on a further run, with no atom moved. All the others leave it out.", "The hull is built from a list of measured and predicted phases of these elements, in the same method. Most of those were relaxed by a learned potential and then loosely by DFT, which in a few left the potential's cell as it was.", "In our tests the cohesive energies of 22 transition metals missed by 0.4 eV per atom on average, and a compound carries its elements' errors in proportion.", "The states at the Fermi level are averaged over about 0.1 eV.", "A label such as Hf1 counts that element's sites, in the structure's order.", "The formation energy is relative to hcp Hf, diamond Si and N₂ molecules.", "Our list of phases has no other structure of this formula, so none was compared.", "The relaxed crystal is itself among the listed phases, one from the Materials Project."], "values": {"formation_energy_eV_per_atom": -1.1, "energy_above_hull_meV_per_atom": 0, "cohesive_energy_eV_per_atom": 6.72, "band_gap_eV": 0.0, "states_at_fermi_level_per_eV_per_atom": 0.3, "unenhanced_sommerfeld_coefficient_mJ_per_K2_per_mol_of_atoms": 0.71, "density_g_per_cm3": 11.3, "volume_Å3_per_atom": 16.17, "magnetic_order": "none", "formation_energy_with_spin_orbit_eV_per_atom": -1.102, "band_gap_with_spin_orbit_eV": 0.0, "states_at_fermi_level_with_spin_orbit_per_eV_per_atom": 0.31, "dimensions_of_bonding": 3, "is_polar": false, "nearest_neighbours_Å": {"Hf–N": 2.3, "Hf–Si": 2.74}, "neighbours": {"Hf1": "6 Si at 2.74 Å and 8 Hf (2 at 2.76 and 6 at 3.35 Å)", "Hf2": "2 N at 2.30 Å (74° apart), 5 Si (2 at 2.75, 1 at 2.80 and 2 at 3.06 Å) and 10 Hf (2 at 3.18, 4 at 3.32 and 4 at 3.35 Å)", "Si": "9 Hf at 2.74 to 3.06 Å", "N": "6 Hf at 2.30 Å [NHf₆ octahedron]"}, "shortest_distances_of_other_pairs_Å": {"Si–Si": 3.13}, "lowest_mixture_of_other_formulas": [{"formula": "Hf3Si2", "space_group": "P4/mbm", "share_of_atoms": 0.556, "formation_energy_eV_per_atom": -0.843, "structure_is_from": "the Materials Project"}, {"formula": "HfN", "space_group": "P6_3/mmc", "share_of_atoms": 0.222, "formation_energy_eV_per_atom": -1.918, "structure_is_from": "OQMD"}, {"formula": "HfSi", "space_group": "Pnma", "share_of_atoms": 0.222, "formation_energy_eV_per_atom": -0.857, "structure_is_from": "the Materials Project"}], "energy_above_that_mixture_meV_per_atom": -15}, "structure": {"cell": {"a": 7.799, "c": 5.526}, "sites": [["Hf", "4d", "1/3", "2/3", 0], ["Hf", "6g", 0.2352, 0, 0.25], ["Si", "6g", 0.5948, 0, 0.25], ["N", "2b", 0, 0, 0]], "relaxed_in": "r²SCAN", "before_relaxation": {"source": "a calculated one from the Materials Project", "space_group": "P6_3/mcm", "cell": {"a": 7.787, "c": 5.519}, "sites": [["Hf", "4d", "1/3", "2/3", 0], ["Hf", "6g", 0.2348, 0, 0.25], ["Si", "6g", 0.595, 0, 0.25], ["N", "2b", 0, 0, 0]]}}, "notes_on_the_results": {"notes": ["The HfN in the mixture lies 39 meV per atom below a measured form, which is in space group Fm-3m (COD 1539063).", "No lower state came from starting with parallel or opposed spins."]}, "run_times": {"relaxation_and_ground_state": ["The learned potential PET-MAD, first guess at the structure, which DFT may not use (18 atoms): 10 s on 4 vCPUs (AMD EPYC).", "r²SCAN single point, 9 runs (18 atoms): from 13 s (175 k-points, light settings) to 39 s (175 k-points, spin-polarised, light settings) on 4 vCPUs (AMD EPYC), summing to 3.8 min.", "r²SCAN single point, 4 runs: from 14 s (18 atoms, 175 k-points, spin-polarised, light settings) to 73 s (36 atoms, 126 k-points, spin-polarised, light settings) on 16 vCPUs (AMD EPYC), summing to 2.7 min.", "r²SCAN relaxation, 2 runs (18 atoms): 13 s (175 k-points, 5 steps) and 24 s (441 k-points, 4 steps) on 16 vCPUs (AMD EPYC).", "r²SCAN single point with band energies (18 atoms, 175 k-points, bands at 96 k-points): 23 s on 16 vCPUs (AMD EPYC).", "r²SCAN single point with density of states (18 atoms, 96 k-points, 768-point k-mesh for the density of states): 15 s on 16 vCPUs (AMD EPYC).", "r²SCAN+SOC single point with density of states (18 atoms, 96 k-points, 768-point k-mesh for the density of states): 66 s on 16 vCPUs (AMD EPYC).", "Together these used 97 vCPU-minutes."]}}